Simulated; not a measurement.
{"formula": "Ag2WO4", "space_group": "Pnnm", "property": "the electronic and static permittivities, Born charges and optical vibrations at Γ", "method": {"name": "the dielectric response, starting from the crystal as relaxed in r²SCAN+D3", "program": "our DFT code", "run_in": "r²SCAN+D3", "as_run": ["Our DFT code calculated the response to a field and the vibrations at Γ by perturbation theory in r²SCAN+D3, for the relaxed crystal."], "by_quantity": ["birefringence: r²SCAN+D3, of the electrons alone, at long wavelengths; in size", "refractive index: r²SCAN+D3, of the electrons alone, at long wavelengths"], "in_general": "Perturbation theory gives the electronic permittivity and, except in most magnets, the Born charges. Where it can't take the ground state's functional, another stands in. Harmonic vibrations give the ions' part. Against measurements, r²SCAN's electronic permittivity was typically 5% off (HSE06's 2%), at worst 31% high or 66% low, and the top frequency 3%. Across 120 crystals, r²SCAN's static permittivity was typically 4% off below 20, and 21% above. Our DFT code gives the electrons' response and force constants. A repeat uses VASP. Our own scripts take slopes where runs give only forces or Berry phases, impose symmetry and sum rules, find the modes, and apply Gonze and Lee's formulas."}, "notes": ["Our DFT code calculated the response to a field and the vibrations at Γ by perturbation theory in r²SCAN+D3, for the relaxed crystal."], "caution": "Some of these results are doubtful; see the notes after them.", "structure": {"cell": {"a": 6.193, "b": 10.088, "c": 11.834}, "sites": [["Ag", "2a", 0, 0, 0], ["Ag", "2c", 0, 0.5, 0], ["Ag", "4e", 0, 0, 0.2771], ["Ag", "8h", 0.0127, 0.245, 0.1458], ["W", "4f", 0, 0.5, 0.3535], ["W", "4g", 0.4846, 0.7247, 0], ["O", "4g", 0.3007, 0.3931, 0], ["O", "4g", 0.3387, 0.9166, 0], ["O", "8h", 0.1631, 0.6551, 0.3874], ["O", "8h", 0.1847, 0.175, 0.3841], ["O", "8h", 0.1851, 0.4229, 0.259]], "relaxed_in": "r²SCAN+D3", "starting_structure": "a calculated one from the Materials Project"}, "values": {"electronic_permittivity": 5.45, "static_permittivity": null, "refractive_index": 2.334, "birefringence": 0.194, "lowest_optical_vibration_at_Γ_in_cm⁻¹": -23, "highest_vibration_at_Γ_without_the_longitudinal_shift_in_cm⁻¹": 892, "highest_vibration_at_Γ_with_the_longitudinal_shift_in_cm⁻¹": 897}, "notes_on_the_results": {"notes": ["Electronic permittivity ε∞, with the ions held: 5.99 along a, 5.27 along b and 5.08 along c, with a mean of 5.45. Well below the gap and above the vibrations, the mean gives a refractive index of 2.334, and the birefringence is 0.194.", "Born charges in e, as means over directions, with their range over an element's sites: Ag +1.32 to +1.44, W +5.78 to +5.85, O −2.42 to −1.97.", "The static permittivity is too unsure to count as a result. A vibration at Γ is imaginary, at 23i cm⁻¹, so in r²SCAN+D3 the crystal would distort, unless zero-point motion or heat holds it. The ions' response holds only at a minimum. Moving the atoms along the vibration at 23i cm⁻¹ would lower the space group to P2_1/c. As calculated, the static permittivity would be 12.4 along a, 29.8 along b and 20.7 along c, with a mean of 21.0.", "Optical vibrations at Γ, without the longitudinal shift, run from 23i to 892 cm⁻¹, and number 165. The lowest one's kinetic energy is 51% Ag, 29% O and 20% W, and the highest one's 97% O. With the field that a long polar wave brings, the highest frequency in any direction is 897 cm⁻¹.", "By site, the lowest vibration's kinetic energy is 35% Ag3, 18% O5, 16% Ag4 and 10% W1."], "on_the_method": {"caveats": ["The static permittivity is too unsure to count as a result. A vibration at Γ is imaginary, at 23i cm⁻¹, so in r²SCAN+D3 the crystal would distort, unless zero-point motion or heat holds it."]}}, "run_times": {"this_calculation": ["Our DFT code, r²SCAN+D3 DFPT Γ-point phonons, permittivity and Born charges with their ground state (56 atoms, 24 k-points, further k-points of its own for the field's response): 20 min on 16 vCPUs (AMD EPYC).", "Our DFT code, r²SCAN+D3 DFPT Γ-point phonons with their ground state (56 atoms, 90 k-points): 38 min on 16 vCPUs (AMD EPYC).", "Together these used 16 vCPU-hours."]}}